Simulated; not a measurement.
{"formula": "Zn2B2O5", "space_group": "P-1", "property": "refractive index and optical absorption", "method": {"name": "r²SCAN by independent particles, moved to HSE06's gap, without excitons, local fields, phonons or spin–orbit coupling", "program": "dft", "known_error": "In our tests on 54 crystals with direct gaps over 1.2 eV, it missed the refractive index measured below the gap by 3% on average, while Abbe numbers were about a quarter too high, and absorption near the edge was often only half the measured."}, "notes": ["The remaining notes are on the crystal's structure and ground state.", "The gap in r²SCAN is typically 20 to 30% too narrow, by our tests."], "values": {"refractive_index_at_long_wavelengths": 1.74, "electronic_permittivity": 3.03, "refractive_index_at_589_nm": 1.76, "refractive_index_at_589_nm_by_polarisation": {"at 33° from a": 1.71, "at 45° from b": 1.77, "at 51° from c": 1.79}, "birefringence_at_long_wavelengths": 0.077, "birefringence_at_589_nm": 0.08, "abbe_number": 65, "onset_of_direct_absorption_at_1_per_μm_eV": 6.25, "onset_above_band_gap_eV": 0.5, "onset_of_direct_absorption_at_10_per_μm_eV": 7.68, "direct_absorption_at_589_nm_per_μm": 0, "efficiency_of_an_ideal_solar_cell_0.5_μm_thick_by_direct_absorption_percent": 0.0}, "structure": {"cell": {"a": 3.157, "b": 6.106, "c": 9.281, "alpha": 103.92, "beta": 90.57, "gamma": 92.78}, "sites": [["Zn", "2i", 0.2348, 0.3642, 0.0989], ["Zn", "2i", 0.2522, 0.7832, 0.6375], ["B", "2i", 0.3218, 0.3181, 0.6441], ["B", "2i", 0.3172, 0.8797, 0.1695], ["O", "2i", 0.1805, 0.0886, 0.1791], ["O", "2i", 0.2483, 0.275, 0.4961], ["O", "2i", 0.2621, 0.6946, 0.0534], ["O", "2i", 0.2757, 0.5235, 0.7395], ["O", "2i", 0.4657, 0.1392, 0.6996]], "relaxed_in": "r²SCAN", "starting_structure": "a guess, made by putting other elements into another crystal's structure, and relaxing or resizing it with learned potentials"}, "ground_state": {"method": "r²SCAN", "program": "dft", "energy_above_hull_meV_per_atom": 53, "magnetic_order": "none"}, "notes_on_the_results": {"notes": ["Every transition is moved up by 1.32 eV, which makes the least direct gap 5.78 eV, as in HSE06. The band gap in HSE06 is 5.76 eV, and without phonons nothing is absorbed between the two.", "The transition across r²SCAN's least direct gap, at Γ, is weak: its Kane energy 2|p|²/m is 0.15 eV, as a mean over polarisations. That is summed over the 3 transitions within about 0.03 eV of the lowest. The first transition at that point whose mean Kane energy is 1 eV or more lies 0.57 eV higher.", "Direct absorption that is under 1 per μm, but can still matter in a thick piece, begins at the least direct gap of 5.78 eV.", "Some polarisation reaches 1 per μm at 6.09 eV, and at 7.00 eV all of them do, a spread of 0.91 eV. The first polarisation lies at 34° from b and the last at 28° from a, 75° apart.", "Up to 13 eV, the mean ε₂, smoothed, has a peak of 3.6 at 9.9 eV.", "The onsets share the error of HSE06's gap. In our tests on crystals other than halides to which it gave 4 to 6 eV, HSE06 missed 14 measured band gaps by 0.4 eV on average, nearly always too narrow, and 28 edges of absorption by as much, either way."]}, "run_times": {"this_property": ["HSE06 single point with band energies (18 atoms, 30 k-points, bands at 10 k-points): 17 s on 16 vCPUs (AMD EPYC).", "r²SCAN single point with independent-particle optics, 2 runs (18 atoms, 108 k-points): 11 s (1 k-point for the optics, 28 empty bands) and 83 s (44 empty bands) on 16 vCPUs (AMD EPYC).", "Together these used 30 vCPU-minutes."]}}